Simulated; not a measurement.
{"formula": "Rb2PO3F", "space_group": "Pnma", "property": "Seebeck coefficient against doping and temperature", "of": {"carriers": "holes"}, "method": {"name": "Boltzmann equation at a constant relaxation time, on HSE06's bands with spin–orbit coupling, as our own script fitted them to its levels and r²SCAN's", "program": "The DFT code and BoltzTraP2 26.3.1", "known_error": "In our only tests with gaps over 1 eV in r²SCAN, on three oxides and TiCoSb, whose gaps reach 2.2 eV, it fell short of all 14 measured coefficients, typically by a third. Our checks add no k-points between the lines that a note describes, so a value can occasionally be off by several times what they show, above all where many bands cross near an edge, as in a supercell."}, "notes": ["Each mass is that of one parabolic band with as many holes and the same conductivity or Seebeck coefficient.", "While one sign of carrier conducts, the coefficient depends on how the relaxation time changes with energy, and not on its length. The second set of values has scattering in proportion to the density of states, which in doped crystals missed measurements by more, nearly always falling short, and sometimes had the wrong sign.", "The highest power factor is sought among the dopings of 10¹⁷ to 10²¹ per cm³ that give the coefficient the carriers' own sign, and leave the Fermi level within 0.5 eV of the gap.", "Doping only moves the Fermi level in the static crystal's bands, which is crude at 10²¹ per cm³. Phonon drag and polarons are left out, and whether the crystal can be so doped or so heated isn't calculated.", "The remaining notes are on the crystal's structure and ground state.", "The gap in r²SCAN is typically 20 to 30% too narrow, by our tests."], "caution": "Some of these results are doubtful; see the notes after them.", "structure": {"cell": {"a": 7.898, "b": 6.116, "c": 10.511}, "sites": [["Rb", "4c", 0.0037, 0.25, 0.2158], ["Rb", "4c", 0.1713, 0.25, 0.5796], ["P", "4c", 0.2421, 0.25, 0.9158], ["O", "4c", 0.3068, 0.25, 0.0511], ["O", "8d", 0.2251, 0.5417, 0.343], ["F", "4c", 0.0346, 0.25, 0.933]], "relaxed_in": "r²SCAN", "starting_structure": "a measured one from the Crystallography Open Database"}, "values": {"net_doping_per_cm3": [1e+18, 1e+19, 1e+20, 1e+21], "seebeck_coefficient_microvolt_per_K": {"300 K": [718, 520, 323, 133], "600 K": [774, 576, 377, 178], "900 K": [795, 597, 398, 196]}, "seebeck_coefficient_with_scattering_by_density_of_states_microvolt_per_K": {"300 K": [670, 472, 276, 96], "600 K": [740, 542, 344, 146], "900 K": [770, 572, 373, 172]}, "seebeck_coefficient_by_axis_microvolt_per_K": {"a": {"300 K": [682, 483, 286, 97], "600 K": [754, 556, 358, 163], "900 K": [787, 589, 390, 191]}, "b": {"300 K": [728, 530, 333, 145], "600 K": [781, 583, 384, 184], "900 K": [799, 600, 402, 200]}, "c": {"300 K": [709, 511, 313, 119], "600 K": [765, 567, 368, 169], "900 K": [790, 591, 393, 192]}}, "conductivity_over_relaxation_time_1e18_per_ohm_m_s": {"300 K": [0.005, 0.05, 0.49, 4.3], "600 K": [0.0031, 0.031, 0.31, 2.7], "900 K": [0.0021, 0.021, 0.21, 1.9]}, "conductivity_over_relaxation_time_by_axis_1e18_per_ohm_m_s": {"a": {"300 K": [0.00062, 0.0062, 0.06, 0.42], "600 K": [0.00031, 0.0031, 0.03, 0.25], "900 K": [0.00019, 0.0019, 0.019, 0.17]}, "b": {"300 K": [0.0081, 0.081, 0.8, 7.3], "600 K": [0.0055, 0.054, 0.54, 4.9], "900 K": [0.0037, 0.037, 0.37, 3.4]}, "c": {"300 K": [0.0062, 0.062, 0.61, 5.1], "600 K": [0.0036, 0.036, 0.35, 3.1], "900 K": [0.0023, 0.023, 0.23, 2.0]}}, "fermi_level_below_the_valence_band_top_eV": {"300 K": [-0.16, -0.1, -0.04, 0.04], "600 K": [-0.38, -0.26, -0.14, -0.01], "900 K": [-0.61, -0.43, -0.25, -0.07]}, "conductivity_mass_in_electron_masses": {"300 K": [5.7, 5.7, 5.8, 6.6], "600 K": [9.0, 9.0, 9.2, 10], "900 K": [14, 14, 14, 15]}, "seebeck_mass_in_electron_masses": {"300 K": [5.7, 5.7, 5.7, 5.2], "600 K": [4.4, 4.4, 4.3, 3.9], "900 K": [3.4, 3.4, 3.4, 3.1]}, "highest_power_factor_over_relaxation_time_1e10_W_per_m_K2_s": {"300 K": 8.2, "600 K": 8.7, "900 K": 7.1}, "doping_at_that_power_factor_per_cm3": {"300 K": 6e+20, "600 K": 8e+20, "900 K": 1e+21}, "seebeck_coefficient_at_that_power_factor_microvolt_per_K": {"300 K": 176, "600 K": 194, "900 K": 200}, "gap_of_these_bands_eV": 6.23}, "ground_state": {"method": "r²SCAN", "program": "dft", "energy_above_hull_meV_per_atom": 0, "magnetic_order": "none"}, "notes_on_the_results": {"notes": ["The holes are so heavy that they may hop rather than move in bands, which the calculation assumes.", "The bands are r²SCAN's, corrected by a fit to HSE06's own levels at 35 k-points. Near the edges the fit misses a point that is left out of it by about 1 meV, on average.", "The bands have a gap of 6.23 eV, against a gap of 5.19 eV in r²SCAN with spin–orbit coupling.", "Within 0.3 eV of their top, the valence bands have maxima at Γ (one valley), at the zone-boundary point k = (0.5, 0, 0) (one valley, 0.02 eV lower) and at the zone-boundary point k = (0.5, 0, 0.5) (one valley, 0.14 eV lower). Here k is in the reciprocal axes of the conventional cell. Valleys with a barrier of under 15 meV between them count as one. Where two bands cross, the interpolation can make the crossing look like a valley.", "The sums count the calculated bands' states within 1.2 eV of the band edges, with BoltzTraP2's limit on the Fermi function's argument (fd._FD_XMAX) set to 60. For the second set, our script finds the mean squared velocity at each energy in bins of 0.005 meV, on up to eight randomly shifted k-meshes.", "BoltzTraP2 interpolated the bands from 191 k-points that symmetry leaves distinct, and misses further points near the edges by about 1 meV. The crystal's lattice planes lie up to 10.5 Å apart, so each k-point near a band edge was put on a line of 12 across the zone, at right angles to those planes. As a check, the sums were repeated with lines of half as many, and with a Fourier series that is smoother from one line to the next, each time with other random shifts. That changes the given tables of Seebeck coefficients and conductivities by 4% or less, with a coefficient's size taken as at least 86 μV/K and at most 500.", "The values without an axis are for grains of all orientations side by side. It can conduct under 5% as well along a as it does at best, so the coefficient there is of little use."]}, "run_times": {"this_property": ["r²SCAN+SOC single point with band energies, 4 runs (28 atoms, 24 k-points): from 22 s (bands at 5 k-points) to 74 s (bands at 56 k-points) on 16 vCPUs (AMD EPYC), summing to 3.0 min.", "Gaussian-process model of a hybrid's correction to the bands, 3 runs: 1 s each on 4 vCPUs (AMD EPYC), summing to 3 s.", "HSE06+SOC single point with band energies, 3 runs (28 atoms, 8 k-points, light settings): from 88 s (bands at 9 k-points) to 2.2 min (bands at 12 k-points) on 32 vCPUs (AMD EPYC), summing to 5.5 min.", "r²SCAN+SOC single point with band energies, 2 runs (28 atoms, 24 k-points, bands at 57 k-points): 2.2 to 2.9 min each on 16 vCPUs (Intel Xeon).", "BoltzTraP2, band interpolation and Boltzmann transport, 3 runs (28 atoms, 14 bands): from 14 s (139 irreducible k-points) to 17 s (191 irreducible k-points) on 4 vCPUs (Intel Xeon), summing to 46 s.", "BoltzTraP2, band interpolation and search for valleys (28 atoms, 14 bands, 83 irreducible k-points): 2 s on 4 vCPUs (Intel Xeon).", "Together these used 5.1 vCPU-hours."]}}